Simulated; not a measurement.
{"formula": "Ag2MgSnS4", "space_group": "I-4", "property": "point defect", "of": {"defect": "Mg on Ag's site", "site": ["Ag", "2a", 0, 0, 0]}, "method": {"name": "HSE06 supercell at one k-point, with the atoms held where r²SCAN left them after a search in PBEsol, and corrected for its size", "program": "VASP 6.6.1, with our DFT code for the band gap and the permittivities, and pydefect 0.10.1 for the correction", "known_error": "This sort of defect wasn't checked systematically, but donors' levels deeper than 0.1 eV were 0.3 eV from measured ones on average, and anion vacancies' 0.5 eV."}, "notes": ["Charges from +1 to −1 were calculated, in a supercell of 48 atoms whose images lie 10.8 Å apart. There, at one mean-value k-point, away from Γ, VASP relaxed twelve defect structures with PBEsol, and then, with r²SCAN, the best at each charge that the defect held. A relaxation stops, often at its first step in the second functional, once it is predicted to gain under 4 meV more in the first or 8 meV in the second, and that gain is counted. One that runs out of steps may have up to 50 meV left. The size correction (after Kumagai and Oba) uses a static permittivity of 8.4. Of two sites it is on the one that is lowest at a charge of +1, by 0.06 eV in PBEsol. Its other charges were started only there, and on another site its levels may differ.", "Only the nearest neighbours are listed, so longer bonds may be left out.", "A shallow level's depth isn't the hybrid's own, since the model takes its mass and permittivity from the study in r²SCAN.", "The remaining notes are on the crystal's structure and ground state.", "r²SCAN puts Cu's and Ag's filled d levels too high, so such a compound's gap is typically 0.6 to 1.1 eV too narrow, and can close."], "structure": {"cell": {"a": 5.84, "c": 11.214}, "sites": [["Ag", "2a", 0, 0, 0], ["Ag", "2c", 0, 0.5, 0.25], ["Mg", "2b", 0, 0, 0.5], ["Sn", "2d", 0, 0.5, 0.75], ["S", "8g", 0.2306, 0.254, 0.6254]], "relaxed_in": "r²SCAN", "starting_structure": "a calculated one from the Alexandria database"}, "values": {"host_band_gap_eV": 1.93, "stable_charges": [1, 0], "further_charges_may_be_stable": true, "transition_levels": [{"charges": "+1/0", "above_valence_band_eV": 1.89, "below_conduction_band_eV": 0.04, "kind": "shallow donor"}]}, "ground_state": {"method": "r²SCAN", "program": "our DFT code", "energy_above_hull_meV_per_atom": 5, "magnetic_order": "none"}, "notes_on_the_results": {"notes": ["VASP then ran HSE06 on two of the defect's structures and on the perfect cell, with the atoms held. Those are the states that were stable in r²SCAN or might become so, and the hybrid hasn't tested any other charge. The valence-band top is the perfect cell's highest level, moved by r²SCAN's step from its k-point to the true top, and the gap of 1.9 eV is HSE06's by our DFT code. These values leave out spin–orbit coupling, which hardly changes the ground state's gap.", "As the Fermi level rises through the gap, the defect's charge goes from +1 to 0. (+1/0) is shallow: no deeper state of its electron was found, and a hydrogen-like model with a calculated band mass of 0.22 free-electron masses binds it by roughly 0.042 eV. No negative state was found to be stable in the gap (but no starting structure put a second electron into the first one's distortion).", "Counting from the valence-band top, the study from r²SCAN's energies, in the same gap, has (+1/0) at 1.76 eV. That study's energy at a charge of 0 isn't plain r²SCAN's, whose self-interaction tends to spread a carrier. The trapped electron's energy is taken from its orbital, as calculated in the same structure without that carrier. Not all of that study's levels are settled.", "At a charge of +1, it has 4 S at 2.47 Å, where Ag had 4 S at 2.55 Å."]}, "run_times": {"this_property": ["Our DFT code, r²SCAN single point (8 atoms, 4×4×4 k-mesh): 9 s on 4 vCPUs (Intel Xeon).", "Our DFT code, HSE06 single point (8 atoms, 75 k-points): 37 s on 16 vCPUs (AMD EPYC).", "Our DFT code, r²SCAN single point with band energies (8 atoms, 5×5×5 k-mesh, bands at 4 k-points): 8 s on 4 vCPUs (AMD EPYC).", "Our DFT code, r²SCAN DFPT Γ-point phonons, permittivity and Born charges with their ground state (8 atoms, 128 k-points, further k-points of its own for the field's response): 54 s on 16 vCPUs (AMD EPYC).", "pydefect, finite-size charge corrections, 19 runs: 2 to 3 s each on 4 vCPUs, summing to 50 s.", "Its runs, timed or not, include those on the perfect crystal, and the semilocal search for the defect's structures."]}}